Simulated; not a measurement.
{"formula": "CePd2Sn2", "space_group": "P2_1/m", "property": "vacancy", "of": {"defect": "Pd vacancy", "site": ["Pd", "2e", 0.7889, 0.25, 0.001], "charge": 0}, "method": {"name": "r²SCAN supercell, relaxed in a fixed cell", "program": "dft", "known_error": "In 25 pure metals the vacancy's energy was 0.3 eV from the measured one on average and up to 1.1 eV off; no alloy or metallic compound was checked, and of magnetic compounds only two oxides, whose O vacancies were 0.3 and 0.9 eV too high."}, "notes": ["It is in an antiferromagnetic supercell of 60 atoms that repeats every 9.3 Å.", "Without a U, a semilocal functional misjudges the 4f shell of Ce. So a vacancy that changes the number of 4f electrons may be 1 eV or more off, and in an oxide one that adds to them is probably too cheap.", "In the compound the chemical potential of Pd is at most its element's, and wherever it is lower, the vacancy costs less by as much.", "An element's sites are numbered in the order in which the structure lists them.", "The values leave out spin–orbit coupling.", "The remaining notes are on the crystal's structure and ground state.", "r²SCAN leaves the 4f electron of trivalent Ce at the Fermi level, which can make an insulator a metal. A partly filled 4f shell has several states in r²SCAN, and a calculation can end in one that is up to 0.1 eV per atom above the lowest.", "r²SCAN can give a metal moments that are too large, or that the real one lacks, and can choose the wrong order."], "caution": "The crystal's structure or ground state is in some doubt; see the notes after the results.", "structure": {"cell": {"a": 4.64, "b": 4.617, "c": 10.503, "beta": 91.29}, "sites": [["Ce", "2e", 0.239, 0.25, 0.2446], ["Pd", "2e", 0.2558, 0.25, 0.6289], ["Pd", "2e", 0.7889, 0.25, 0.001], ["Sn", "2e", 0.2798, 0.25, 0.8767], ["Sn", "2e", 0.7499, 0.25, 0.5004]], "relaxed_in": "r²SCAN", "starting_structure": "a calculated one from the Materials Project"}, "values": {"formation_energy_with_its_atom_put_in_its_element_eV": 1.31, "the_same_with_no_atom_moved_eV": 1.54, "element_as": "fcc Pd (space group Fm-3m, ferromagnetic in r²SCAN, unlike the real metal; the moments lower that metal by about 10 meV per Pd atom)", "change_of_net_moment_muB": 0.0}, "ground_state": {"method": "r²SCAN", "program": "dft", "energy_above_hull_meV_per_atom": 0, "magnetic_order": "antiferromagnetic", "kind_of_order_is_decided_in_this_method": false}, "notes_on_the_results": {"notes": ["Of the sites that DFT relaxed, the cheapest is Pd2.", "Relaxing moves the nearest atoms: 4 Sn by 0.17 to 0.28 Å inwards; 2 Pd by 0.17 Å outwards.", "A learned potential (PET-OMat) gave DFT its first guesses. It finds the crystal itself ready to distort, which may be its own error, so it didn't look for other minima, and one may be lower. Also relaxed: Pd1, 0.03 eV higher (its largest move is Sn's 0.45 Å). That comparison is only on the relaxation's coarser k-points.", "The remaining notes are on the crystal's structure and ground state.", "The crystal's relaxation began in space group P4/nmm with 10 atoms in the primitive cell, and didn't keep that symmetry.", "The magnetic order is undecided, since the lowest states are too close to rank with confidence."]}, "run_times": {"this_property": ["The learned potential PET-OMat, relaxations of a supercell with a vacancy (59 atoms, 2 defect positions): 64 s on 16 vCPUs (AMD EPYC).", "r²SCAN relaxation in a fixed cell, with its SCF unconverged, 2 runs (59 atoms, 12 k-points, spin-polarised): 37 to 38 min each on 16 vCPUs (AMD EPYC).", "r²SCAN relaxation in a fixed cell, 2 runs (59 atoms, 12 k-points, spin-polarised, 5 steps): 2.0 to 3.0 h each on 32 vCPUs (AMD EPYC).", "r²SCAN relaxation in a fixed cell, 2 runs (12 k-points, spin-polarised): 41 min (60 atoms, 4 steps) and 62 min (59 atoms, 6 steps) on 16 vCPUs (AMD EPYC).", "r²SCAN single point, with its SCF unconverged, 2 runs (spin-polarised): 8.8 min (20 atoms, 360 k-points) and 37 min (59 atoms, 12 k-points) on 16 vCPUs (AMD EPYC).", "r²SCAN single point, with its SCF unconverged (59 atoms, 120 k-points, spin-polarised): 2.9 h on 32 vCPUs (AMD EPYC).", "r²SCAN single point, 4 runs (spin-polarised): from 10 min (20 atoms, 360 k-points) to 3.3 h (60 atoms, 120 k-points) on 32 vCPUs, summing to 8.7 h.", "r²SCAN single point, 2 runs (spin-polarised): 4.0 min (20 atoms, 36 k-points) and 35 min (59 atoms, 12 k-points) on 16 vCPUs (AMD EPYC).", "r²SCAN single point, out of memory (59 atoms, 120 k-points, spin-polarised): 5 s on 32 vCPUs (AMD EPYC).", "r²SCAN single point, unfinished (59 atoms, 120 k-points, spin-polarised): 5.0 h on 32 vCPUs (AMD EPYC).", "Together these used 760 vCPU-hours.", "Its runs, timed or not, include those on the perfect crystal, but not any shared ones behind its element's energy."]}}